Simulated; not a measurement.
{"title": "Cl₂ breaking its Cl–Cl bond, on a free monolayer of WSe₂", "sort": "an etchant's dissociation", "process": "chemical etching, by neutral molecules or atoms in a vacuum, with no ions, light or solvent", "equation": "the surface + Cl₂(g) → Cl (held as an anion, with a Bader charge of -0.6, near the surface but with no covalent bond to it) + Cl (on 1 Se)", "notation": "A star marks an atom that is bound to the rest of the solid, a dot a dangling bond, and (g) one molecule or atom in the gas.", "surface": "a free monolayer of WSe₂.", "molecules": ["Cl₂, chlorine"], "series": [{"series": "A molecule breaks one of its bonds on a bare surface (the surface: a free monolayer of WSe₂)", "what_changes": "the etchant", "here": "Cl₂"}, {"series": "A molecule breaks one of its bonds on a bare surface (the etchant: Cl₂)", "what_changes": "the surface and its site", "here": "a free monolayer of WSe₂"}], "method": {"slab": "The sheet has the bulk crystal's lattice, and one atom is held so that it can't drift. For this record DFT relaxed all but the 1 held atoms of the slab's 48 (W₁₆Se₃₂), in a periodic cell of 13.20 by 13.20 Å at 120° (1.51 nm²) that is 20 Å high. The cell's sides and the held atoms' places were set beforehand, with our DFT code, another plane-wave PAW code.", "dft": "Plane-wave PAW DFT in VASP 6.6.1, with a cutoff of 500 eV, a 2×2 mesh of k-points shifted from Γ by 0.5 and 0.5 of a step, Gaussian smearing of 0.01 eV and a dipole correction. Each gas is one molecule in a box, at the same cutoff. The PAW datasets are VASP's Cl_h, Se_GW and W_sv_GW, whose projectors are applied in real space on slabs. Structures were converged on r²SCAN+rVV10's own forces, to 0.03 eV/Å unless a doubt says otherwise, by our optimiser, in which a learned potential only chooses the next point. Each energy is then a single point from a fresh start, with its total moment held at a whole number. Where a closed shell on a slab had orbitals that polarise easily, or a narrow gap, a start with opposed moments was tried too, and a triplet if that won, if the gap was narrow or, in r²SCAN+rVV10, if one atom had filled and empty levels close together. A molecule with a small gap was tried at other total moments. Other methods began from r²SCAN+rVV10's moments, and on a slab kept an open shell's total. The lowest state is given, and that search can miss a lower one. The values in HSE06-D3(BJ), rev-vdW-DF2 and RPBE are such single points on r²SCAN+rVV10's structures, and not those methods' own minima or saddles. RPBE has no dispersion term, so can put a state that dispersion binds, as it does a large adsorbed molecule, far too high. Short launches in RPBE start each run, seed its spins, and print the charges of r²SCAN+rVV10's orbitals, which they then hold still. Their energies and forces, of which VASP can warn, aren't used. HSE06's exact exchange is on VASP's coarser grid (PRECFOCK = Fast), which by an estimate puts about 1% of such cases off by 0.02 to 0.05 eV, or over 10% of a small value.", "search": "Paths were searched with the potential PET-MAD (PET-MAD-S 1.6, learned from r²SCAN without spin), with D3(BJ) added. From 2 choices of reacting atoms it relaxed 100 poses with the bonds half made, tried to climb from 16 of them to saddles, and drove the bonds from 10 other starts, and found 14 paths, repeats included. The choices were of these sorts: with only Cl drawn to Se; with Cl drawn to Se and Cl to Se. One of the lowest paths was then tried in DFT. Each saddle has a negative curvature in DFT, and was followed down on both sides. A lower path, or another reaction altogether, may exist. Any barrier between the gas and the path's start wasn't searched for in DFT. Beside those counts, a second search from 40 new starts, with another learned potential, offered DFT two further paths. The path that is given came from it. The lowest product was sought from poses of the whole gas, and then by 176 relaxations in another learned potential, with the fragments set down at random sites or as in like cases' products. DFT relaxed 4 of the forms that those searches gave. The times that are listed leave out those searches' runs on the potentials.", "zero_point_terms": "They are harmonic, from the vibrations of 6 atoms at and around the reacting bonds, with all the others held. DFT's are from central differences of 0.03 Å, which soften the turning of an X–H, so that a free H₂'s or HF's reads up to about 200i cm⁻¹. "}, "known_errors": ["This sort of step hasn't been checked against measurements. Where 17 saddles from the same search were set against experiments, mostly for small molecules on silicon and metals, r²SCAN+rVV10's energy from the gas was off by 0.38 eV on average (70% of their mean size), and too low in 16. These checks, and any counts of repeated searches, are from calculations in our DFT code, another code. The quickest 26 of 28 steps that were searched afresh in both codes had the same sort of outcome, though in one a search found only a part of the path. Their r²SCAN+rVV10 barriers and other energies differed by a mean 0.018 eV (under 2%), and by at most 0.05 eV but for two reaction energies (0.13 and 0.28 eV), whose searches probably found different products. The other 2 weren't compared.", "In a random 44 steps with a whole barrier, a harder search from another seed moved that by a mean 0.04 eV (3%), and lowered no highest saddle by over 0.05 eV, but in two it found only a barrier 0.3 or 0.5 eV (5 or 48%) higher. Of eight with a partial or stray path, it lowered one by 1.05 eV (75% of those barriers' mean). Of 11 with no barrier, it gave a saddle in one. ", "Energies are electronic ones, extrapolated to no smearing, with no zero-point, thermal or entropy terms and no spin–orbit coupling. They hold for this slab and coverage, and the slab's size wasn't varied for this case.", "The usual search tries only some starts, at nearby pairs of sites, so for a dissociation it can miss a much easier route, such as an attack from another side or by a farther atom."], "reacting_bonds": {"mechanism_searched": "One Cl–Cl bond parts. The halves were drawn towards open atoms of the surface, but are free to end anywhere, or to part further.", "site_and_mechanism": "with only Cl drawn to Se", "bonds_to_break": ["Cl49–Cl50"], "pairs_that_the_search_drew_together": ["Se33–Cl49"]}, "outcome": "One saddle was found on the path.", "values": [{"quantity": "barrier", "definition": "The energy of the saddle less that of the path's start.", "eV": {"r²SCAN+rVV10": 1.17, "HSE06-D3(BJ)": 1.38, "rev-vdW-DF2": 0.99, "RPBE": 1.35}, "agreement": "The slab's 3 methods with dispersion span 0.39 eV, or 33% of r²SCAN+rVV10's value.", "zero_point_term_to_add_eV": {"r²SCAN+rVV10": -0.01}}, {"quantity": "saddle's energy from the gas", "definition": "The energy of the saddle less that of the reactants apart. It's negative where the saddle lies below the gas's level.", "eV": {"r²SCAN+rVV10": 0.89, "HSE06-D3(BJ)": 1.04, "rev-vdW-DF2": 0.67, "RPBE": 1.38}, "agreement": "The slab's 3 methods with dispersion agree on the sign, and span 0.37 eV, or 42% of r²SCAN+rVV10's value. RPBE, without dispersion, has the same sign as r²SCAN+rVV10.", "zero_point_term_to_add_eV": {"r²SCAN+rVV10": 0.0}}, {"quantity": "reverse barrier", "definition": "The energy of the saddle less that of the path's end.", "eV": {"r²SCAN+rVV10": 0.2, "HSE06-D3(BJ)": 0.26, "rev-vdW-DF2": 0.19, "RPBE": 0.21}, "agreement": "The slab's 3 methods with dispersion span 0.07 eV, or 35% of r²SCAN+rVV10's value.", "zero_point_term_to_add_eV": {"r²SCAN+rVV10": 0.0}}, {"quantity": "adsorption energy", "definition": "The energy of the path's start less that of the reactants apart. It's negative where the gas binds, before it reacts. Only places near the reacting sites were searched.", "eV": {"r²SCAN+rVV10": -0.28, "HSE06-D3(BJ)": -0.34, "rev-vdW-DF2": -0.32, "RPBE": 0.03}, "agreement": "The slab's 3 methods with dispersion agree on the sign, and span 0.06 eV, or 21% of r²SCAN+rVV10's value.", "zero_point_term_to_add_eV": {"r²SCAN+rVV10": 0.01}}, {"quantity": "reaction energy", "definition": "The energy of the path's end less that of the reactants apart. It's negative where the step releases energy. The product is the minimum in which this path ends, and may not be the lowest.", "eV": {"r²SCAN+rVV10": 0.69, "HSE06-D3(BJ)": 0.78, "rev-vdW-DF2": 0.48, "RPBE": 1.17}, "agreement": "The slab's 3 methods with dispersion agree on the sign, and span 0.30 eV, or 43% of r²SCAN+rVV10's value. RPBE, without dispersion, has the same sign as r²SCAN+rVV10.", "zero_point_term_to_add_eV": {"r²SCAN+rVV10": 0.0}}], "rate_constants": {"about": "log₁₀ of rates in s⁻¹ over one saddle at one site, by harmonic transition-state theory. Each takes its method's energies, and r²SCAN+rVV10's quantum vibrations of the atoms that the zero-point terms cover, with those under 50 cm⁻¹ raised to that. The spread is that of the methods with dispersion. It isn't the whole error, since tunnelling, other paths, anharmonic motion and the other atoms' entropy are left out. None is given where a barrier is too low for the theory, or from a molecule that the method binds by under 3kT. They haven't been checked against measurements, and aren't rates of growth or etching.", "tables": [{"of": "From the gas over the saddle. It's for a free site and an ideal gas at 1 Torr, and holds while adsorbed molecules mostly desorb again. None is given where they would mostly fill the site. ", "rates": [{"celsius": 25, "log10_per_second": {"r²SCAN+rVV10": -13.0, "HSE06-D3(BJ)": -15.5, "rev-vdW-DF2": -9.3, "RPBE": -21.2}, "spread_in_decades": 6.2}, {"celsius": 250, "log10_per_second": {"r²SCAN+rVV10": -6.2, "HSE06-D3(BJ)": -7.7, "rev-vdW-DF2": -4.1, "RPBE": -10.9}, "spread_in_decades": 3.6}, {"celsius": 600, "log10_per_second": {"r²SCAN+rVV10": -2.5, "HSE06-D3(BJ)": -3.3, "rev-vdW-DF2": -1.2, "RPBE": -5.3}, "spread_in_decades": 2.1}]}, {"of": "From the path's start over the saddle. The molecule can desorb instead, so this doesn't rank gases by how readily they react. ", "rates": [{"celsius": 25, "log10_per_second": {"r²SCAN+rVV10": -7.5, "HSE06-D3(BJ)": -11.0, "rev-vdW-DF2": -4.4, "RPBE": null}, "spread_in_decades": 6.6}, {"celsius": 250, "log10_per_second": {"r²SCAN+rVV10": 1.0, "HSE06-D3(BJ)": -1.0, "rev-vdW-DF2": 2.8, "RPBE": null}, "spread_in_decades": 3.8}, {"celsius": 600, "log10_per_second": {"r²SCAN+rVV10": 5.5, "HSE06-D3(BJ)": 4.3, "rev-vdW-DF2": 6.6, "RPBE": null}, "spread_in_decades": 2.3}]}, {"of": "Backwards from the path's end over the saddle.", "rates": [{"celsius": 25, "log10_per_second": {"r²SCAN+rVV10": 8.8, "HSE06-D3(BJ)": 7.8, "rev-vdW-DF2": 8.9, "RPBE": 8.6}, "spread_in_decades": 1.1}, {"celsius": 250, "log10_per_second": {"r²SCAN+rVV10": 10.2, "HSE06-D3(BJ)": 9.7, "rev-vdW-DF2": 10.3, "RPBE": 10.1}, "spread_in_decades": 0.6}, {"celsius": 600, "log10_per_second": {"r²SCAN+rVV10": 11.0, "HSE06-D3(BJ)": 10.6, "rev-vdW-DF2": 11.0, "RPBE": 10.9}, "spread_in_decades": 0.4}]}]}, "notes": ["A separate search over sites and conformers found no product of this equation alone that lies more than 0.05 eV below this path's."], "states": {"about": "All of these are r²SCAN+rVV10's, unless a key names another method. An atom's number is its place in the cell, and a bonded neighbour is any atom within about 1.3 times the sum of the covalent radii, which at a saddle can be a mere contact. Energies count from the surface before the step, with any arriving gas far away. An imaginary wavenumber is from DFT's curvature along a direction that the optimiser's model gave, so its size is roughly a lower limit. A slab's gap and edges are those of the whole thin slab at its k-points, surface states and underside included, so they aren't the material's own. Those points omit Γ, so they can overstate even the slab's gap, and serve only to compare states. Where a molecule has no bound empty level, its LUMO is a state of its box. The dipole is the whole cell's, and is positive where its positive end is on top. Bader's charges are from VASP's smooth valence density, in basins that critic2 found, and in tests lay up to 0.23 e from those of our DFT code (about 6% of Si's, and 10% of H's). ", "in_order": [{"state": "the surface before the step", "is": "a minimum", "bonded_neighbours_Å": {"Se33": "W21 2.53, W17 2.53, W20 2.53"}, "bader_charges_e": {"Se33": -0.57}, "gap_eV": {"r²SCAN+rVV10": 1.83, "HSE06-D3(BJ)": 2.17}, "band_edges_from_the_vacuum_eV": {"r²SCAN+rVV10": {"highest_filled": -5.4, "lowest_empty": -3.58}, "HSE06-D3(BJ)": {"highest_filled": -5.55, "lowest_empty": -3.38}}, "dipole_e_Å": 0.0}, {"state": "the arriving gas", "is": "a molecule of Cl₂", "lengths_Å": {"Cl49–Cl50": 1.99}, "bonded_neighbours_Å": {"Cl49": "Cl50 1.99", "Cl50": "Cl49 1.99"}, "bader_charges_e": {"Cl49": 0.0, "Cl50": 0.0}, "homo_lumo_gap_eV": {"r²SCAN+rVV10": 3.5, "HSE06-D3(BJ)": 4.8}}, {"state": "the path's start", "is": "a minimum", "energy_eV": -0.28, "lengths_Å": {"Cl49–Cl50": 2.04, "Se33–Cl49": 3.82}, "bonded_neighbours_Å": {"Se33": "W20 2.53, W17 2.53, W21 2.53", "Cl49": "Cl50 2.04", "Cl50": "Cl49 2.04"}, "bader_charges_e": {"Se33": -0.55, "Cl49": -0.05, "Cl50": -0.07, "sum over the atoms from the gas": -0.12}, "gap_eV": {"r²SCAN+rVV10": 1.52, "HSE06-D3(BJ)": 2.04}, "dipole_e_Å": -0.24}, {"state": "the saddle", "is": "a saddle", "energy_eV": 0.89, "lengths_Å": {"Cl49–Cl50": 3.29, "Se33–Cl49": 3.36}, "bonded_neighbours_Å": {"Se33": "W20 2.52, W21 2.53, W17 2.54", "Cl49": "Se34 2.28", "Cl50": "none"}, "bader_charges_e": {"Se33": -0.42, "Cl49": -0.26, "Cl50": -0.57, "sum over the atoms from the gas": -0.83}, "gap_eV": {"r²SCAN+rVV10": 0.42, "HSE06-D3(BJ)": 0.71}, "dipole_e_Å": -0.88, "other_bonds_since_the_reactants": "Se34–Cl49 formed"}, {"state": "the path's end", "is": "a minimum", "energy_eV": 0.69, "lengths_Å": {"Cl49–Cl50": 4.79, "Se33–Cl49": 3.97}, "bonded_neighbours_Å": {"Se33": "W20 2.52, W21 2.53, W17 2.56", "Cl49": "Se34 2.27", "Cl50": "none"}, "bader_charges_e": {"Se33": -0.4, "Cl49": -0.3, "Cl50": -0.58, "sum over the atoms from the gas": -0.89}, "gap_eV": {"r²SCAN+rVV10": 0.51, "HSE06-D3(BJ)": 0.8}, "dipole_e_Å": -0.79, "other_bonds_since_the_reactants": "Se34–Cl49 formed"}]}, "structures": {"about": "Positions in Å of the reacting groups and the atoms that hold them, with the vacuum along +z. The minima and saddles are r²SCAN+rVV10's. The slab is periodic in its plane, so two bonded atoms may be printed a cell apart.", "the path's start": "W17 0.00 1.90 7.67; W20 1.65 -0.95 7.67; W21 3.30 1.91 7.66; Se33 1.65 0.95 9.33; Se34 0.00 3.81 9.31; Cl49 0.81 3.48 12.07; Cl50 1.61 3.16 13.92", "the saddle": "W17 0.00 1.86 7.67; W20 1.65 -0.93 7.69; W21 3.28 1.91 7.69; Se33 1.65 0.96 9.37; Se34 0.01 3.79 9.21; Cl49 0.55 3.39 11.40; Cl50 3.07 1.35 11.98", "the path's end": "W17 -0.01 1.86 7.66; W20 1.65 -0.93 7.70; W21 3.28 1.91 7.69; Se33 1.66 0.94 9.38; Se34 -0.01 3.80 9.17; Cl49 0.01 3.90 11.45; Cl50 3.02 0.18 11.72"}, "run_times": ["search for the step's paths with the learned potential PET-MAD and D3(BJ) (50 atoms): 422 s on 16 vCPUs (AMD EPYC).", "starts for a second search with the learned potential PET-MAD and D3(BJ) (50 atoms): 114 s on 8 vCPUs (AMD EPYC).", "searches for saddles and their ends with a learned potential, and not DFT (50 atoms): 28 s on one shared H100.", "single points on a second search's paths with the learned potential PET-MAD and D3(BJ) (50 atoms): 25 s on 4 vCPUs (Intel Xeon).", "r²SCAN+rVV10 relaxation in VASP, with the learned potential PET-MAD choosing the steps, 7 runs (48 to 50 atoms): 496 to 2,735 s each on 32 vCPUs (AMD EPYC, Intel Xeon).", "r²SCAN+rVV10 single point in VASP, after a rough start in RPBE, 10 runs (48 to 50 atoms): 1,084 to 2,393 s each on 32 vCPUs (AMD EPYC, Intel Xeon).", "r²SCAN+rVV10 relaxation of a molecule in VASP, with the learned potential PET-MAD choosing the steps (2 atoms): 92 s on 8 vCPUs (AMD EPYC).", "r²SCAN+rVV10 single point of a molecule in VASP, after a rough start in RPBE (2 atoms): 130 s on 8 vCPUs (AMD EPYC).", "r²SCAN+rVV10 search for saddles and their ends in VASP, with the learned potential PET-MAD choosing the steps (50 atoms): 16,216 s on 32 vCPUs (AMD EPYC).", "rev-vdW-DF2 single point of a molecule in VASP, after a rough start in RPBE (2 atoms): 137 s on 8 vCPUs (AMD EPYC).", "RPBE single point of a molecule in VASP, after a rough start in RPBE (2 atoms): 50 s on 8 vCPUs (AMD EPYC).", "HSE06-D3(BJ) single point of a molecule in VASP, after a rough start in RPBE (2 atoms): 31 s on 8 vCPUs (AMD EPYC).", "rev-vdW-DF2 single point in VASP, after a rough start in RPBE, 4 runs (48 to 50 atoms): 1,043 to 3,743 s each on 16 vCPUs (AMD EPYC, Intel Xeon).", "RPBE single point in VASP, after a rough start in RPBE, 4 runs (48 to 50 atoms): 576 to 1,408 s each on 16 vCPUs (AMD EPYC, Intel Xeon).", "HSE06-D3(BJ) single point in VASP, after a rough start in RPBE, 4 runs (48 to 50 atoms): 5,602 to 49,543 s each on 32 vCPUs (AMD EPYC, Intel Xeon).", "r²SCAN+rVV10 force constants by finite differences in VASP, 4 runs (48 to 50 atoms): 2,820 to 5,228 s each on 32 vCPUs (AMD EPYC).", "r²SCAN+rVV10 force constants by finite differences in VASP (2 atoms): 271 s on 8 vCPUs (AMD EPYC)."]}